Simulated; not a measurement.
{"formula": "La6SnGe", "space_group": "P4/mmm", "property": "optical response and colour of a metal", "method": {"name": "r²SCAN", "program": "dft", "known_error": "In our tests on 21 metals, its reflectance near 633 nm missed the measured one by 4 percentage points in the median, but by 19 to 28 in copper, TiN and AuAl₂, and in an earlier test by 38 in VN."}, "notes": ["The spectrum is that of independent particles, without local fields or spin–orbit coupling. The free electrons' damping isn't calculated, but taken as 0.1 eV. The transitions between bands are smeared by 0.1 eV, and their lifetimes, which would smooth peaks and dips, are left out.", "A reflectance is a flat surface's at normal incidence, and the colour is that of its mirror reflection in daylight. They and ε are means over polarisations. The film is free-standing and has that mean ε, and the sunlight is AM1.5G. The sphere is far smaller than the wavelength, and a value for a range is a mean over photon energy. The dip is the lowest clear local minimum from 390 to 750 nm, and its place is only rough.", "These are the figures of the magnetic order that is given, and can change much with that order. The plasma energy and colour can be far off if the moments are false. r²SCAN misplaces the f levels of La, so the transitions from or to them are unreliable.", "The lowest plasmon is taken as the first energy at which ε₁ rises through zero with an ε₂ under 2, or under 5 if that zero is sharp. The strongest peak of energy loss can lie far higher. Over 8 eV ε₁ often grazes zero, so the plasmon can be many eV wide, and another zero could have counted. Its energy hasn't been tested against measurement."], "caution": "The crystal's structure or ground state is in some doubt; see the notes after the results.", "structure": {"cell": {"a": 4.964, "c": 9.946}, "sites": [["La", "1a", 0, 0, 0], ["La", "1b", 0, 0, 0.5], ["La", "4i", 0, 0.5, 0.2592], ["Sn", "1c", 0.5, 0.5, 0], ["Ge", "1d", 0.5, 0.5, 0.5]], "relaxed_in": "r²SCAN", "starting_structure": "a calculated one from the Alexandria database"}, "values": {"unscreened_plasma_energy_of_free_electrons_eV": 4.14, "least_unscreened_plasma_energy_over_polarisations_eV": 4.06, "polarisation_of_plasmon_and_onset": "none, as they are those of the mean ε", "lowest_plasmon_eV": 10.24, "interband_onset_eV": null, "reflectance_percent": {"450 nm": 53, "550 nm": 61, "633 nm": 61, "650 nm": 60}, "permittivity_at_633_nm": {"ε1": -6.1, "ε2": 23}, "dip_in_reflectance": {"wavelength_nm": 460, "reflectance_percent": 53}, "interband_ε2": {"0.5 eV": 51, "0.75 eV": 52, "1 eV": 48, "1.25 eV": 36, "1.5 eV": 23, "2 eV": 23, "3 eV": 13, "5 eV": 6.8}, "plasmonic_quality_−ε1/ε2_at_633_nm": 0.26, "colour_CIELAB": {"L*": 82, "a*": 1, "b*": 6, "C*": 6}, "sunlight_absorbed_by_an_opaque_piece_percent": 36, "daylight_through_a_10_nm_film_percent": 24, "width_of_hyperbolic_range_eV": 0.0, "absorption_of_a_small_sphere_in_water_um2_per_um3": {"400 to 700 nm": 17, "700 to 1350 nm": 4.7}, "mean_interband_ε2_from_800_to_2500_nm": 42}, "ground_state": {"method": "r²SCAN", "program": "dft", "energy_above_hull_meV_per_atom": 82, "magnetic_order": "ferromagnetic", "kind_of_order_is_decided_in_this_method": false}, "notes_on_the_results": {"notes": ["The free electrons' plasma energy is 4.14 eV (4.2 across c and 4.1 along c). With the transitions between bands, the lowest plasmon lies at 10.24 eV, where the mean ε₁ rises through zero and ε₂, with the free electrons' part, is 0.42.", "The mean ε₂ of the transitions between bands is already over 1 at 0.3 eV, the lowest energy that is looked at, so no onset is given. A clear window, in which it stays under 1 just above the plasmon, is looked for only where the plasmon lies under 5 eV.", "The absorption of a small sphere of it in water has no strong, clear peak between 0.5 and 5 eV, but rises to 77 μm² per μm³ by 5 eV. The sphere's plasmon needs ε₁ near −3.5 and a small ε₂.", "The remaining notes are on the crystal's structure and ground state.", "The magnetic order is undecided, since the lowest states are too close to rank with confidence. DFT often gives a metal weak moments that the real one lacks, so this one's may not be real."]}, "run_times": {"this_property": ["r²SCAN single point with independent-particle optics (8 atoms, 384 k-points, 192-point k-mesh for the optics, 190 bands, k·p interpolation between the k-points, spin-polarised): 4.2 min on 4 vCPUs (AMD EPYC)."]}}